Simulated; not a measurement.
{"formula": "HfFeSi", "space_group": "P-62m", "property": "magnetocrystalline anisotropy and orbital moments", "method": {"name": "r²SCAN with spin–orbit coupling, in the projected form, by second variation, summed by tetrahedra, without the spins' canting", "program": "dft", "known_error": "On 20 ferromagnetic metals in our tests, given their measured structures and orders, it had the measured easy direction for 16 and the anisotropy constant within a factor of two for 10, but another order can reverse its sign. r²SCAN has no unique form for spins that can tilt. On 60 random magnets with small cells, in the DFT code but with smearing, older PAW data and coarser k-meshes, the spin–orbit part in its multicollinear form, which we trust less, differed from the projected form's by a median of 21%, and had the other sign for 6."}, "notes": ["With so heavy an element, second variation can be a third off a self-consistent result.", "The anisotropy is for 0 K, and includes the dipolar energy. We haven't tested the orbital moments against measurements.", "An element's sites are numbered as they come in the structure.", "The remaining notes are on the crystal's structure and ground state.", "r²SCAN puts the magnetic metals Cr, Fe and Co too low in energy beside many of their compounds, so one that has been made can seem unstable, most of all where that element is among its competing phases.", "r²SCAN can give a metal moments that are too large, or that the real one lacks, and can choose the wrong order."], "caution": "The crystal's structure or ground state is in some doubt; see the notes after the results.", "structure": {"cell": {"a": 6.575, "c": 3.556}, "sites": [["Hf", "3f", 0.41, 0, 0], ["Fe", "3g", 0.7528, 0, 0.5], ["Si", "1a", 0, 0, 0], ["Si", "2d", "1/3", "2/3", 0.5]], "relaxed_in": "r²SCAN", "starting_structure": "a calculated one from the Alexandria database"}, "values": {"anisotropy_constant_MJ_per_m3": -1.01, "anisotropy_energy_meV_per_magnetic_atom": -0.28, "easy_plane_at_right_angles_to": "c", "direction_is_clear_of_the_k_point_error": true, "orbital_moments_μB": {"spins along c": {"Fe": 0.069, "Si1": -0.001}, "spins along [120]": {"Fe": 0.069, "Si1": -0.002}}}, "ground_state": {"method": "r²SCAN", "program": "dft", "energy_above_hull_meV_per_atom": 16, "magnetic_order": "antiferromagnetic"}, "notes_on_the_results": {"notes": ["In the calculated order, spins are opposed in 2/3 of the Fe–Fe pairs at 2.82 Å and in none at 3.56 Å. The real crystal's pattern can be another.", "Spin–orbit coupling is added to the collinear state by second variation. In r²SCAN the spin moments within atomic spheres are Fe ±2.07 and ±1.98 μB.", "The spins lie in the plane at right angles to c. Along c they cost 0.280 meV per magnetic atom more, so K = −1.01 MJ/m³, to within about 0.04 from the k-points and how they are summed. The order has less symmetry than the crystal, and this is for the domain whose spins are reversed by the shortest step along [110] and kept by that along a.", "In meV per magnetic atom, the energy along [120] less that along c is made of −0.281 from spin–orbit coupling in second variation with smearing, −0.002 from removing the smearing and +0.004 from the dipolar fields between the atoms (without a sample's shape). Half the change in each element's spin–orbit energy is Hf −0.150, Fe −0.152, Si +0.004. That splits what two elements cause together equally between them, and would add up to the first part if second order were exact.", "Orbital moments are means over a site's atoms, projected on orthogonalised (Löwdin) atomic orbitals, in second variation, and positive where parallel to the atom's spin.", "The dipolar part is summed over the spin density of the run without spin–orbit coupling. It leaves out each atom's field on itself, taking an atom to be all the points that lie nearest to it. With touching spheres as the atoms, it would be +0.005 meV per magnetic atom, in place of +0.004.", "In its projected form, r²SCAN sees the spin density only along the direction that is being tested, so a tilt of the spins away from that direction has no exchange field. Symmetry lets the spins cant when they lie along some of these directions. The projected form leaves out the energy of that canting, which can exceed the whole anisotropy, and reverse its sign.", "The finest k-mesh has 1,296 points. The directions' energies are summed on it by tetrahedra, which have no smearing but converge more slowly with the k-mesh. The density, the spin and orbital moments and the elements' shares have a Gaussian smearing of 0.1 eV. The PAW data and the cutoff, of 561 eV, are the defaults of the DFT code.", "The remaining notes are on the crystal's structure and ground state.", "The crystal lies 16 meV per atom above another structure of this formula, one from our own calculations in space group Pnma.", "In its magnetic order, a distortion shifts atoms by up to 0.01 Å, which is averaged out in the structure that is given."]}, "run_times": {"this_property": ["r²SCAN single point (18 atoms, 162 k-points, spin-polarised): 41 s on 8 vCPUs (Intel Xeon).", "NumPy and SciPy, dipolar sum over the spin density: 6 s on 8 vCPUs (Intel Xeon).", "r²SCAN single point with force-theorem magnetic anisotropy, continued from the converged state (18 atoms, 162 k-points, 1,296-point k-mesh for the non-self-consistent bands, spin-polarised): 9.5 min on 8 vCPUs (Intel Xeon).", "Together these used 82 vCPU-minutes."]}}